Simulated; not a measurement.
{"series": "Core levels after a step on bare Ir(111): MMe₃ dissociates at its bond to Me", "what_changes": "the central atom M", "about": "These values are gathered from the members' own records, and the series may have further members that aren't given here. A pair of members is compared in the methods that have both. The methods disagree on it if two put it in opposite orders, each by more than any stated margin, and it's otherwise too close to tell if one is within that margin. Signs are counted likewise. A percentage is null where the mean size is within the margin. Agreement between methods doesn't show that they're right.", "quantities": [{"quantity": "C 1s binding energy from the Fermi level, in eV", "methods_and_checks": ["Plane-wave PAW DFT in VASP 6.6.1, as the difference of total energies with and without a core hole, corrected on a surface for the hole's periodic images. Each functional takes the same structure, which r²SCAN+rVV10 in our DFT code relaxed, mostly from a learned potential's proposal. Each element's binding energies are tied to one measured line, so the functionals' agreement on their size shows little, and it's their changes between members that test them. The runs have a frozen core, and on our test molecules r²SCAN's 2p shifts of Al, Si, P and S were on average 6 to 7% larger than all-electron PySCF's, by up to 0.6 eV, and some metals' were off by as large a share or more. A small shift whose initial- and final-state parts nearly cancel can be off by a larger one. A member with unlike atoms of an element gives the sort that its note names. Unless the quantity names an element, that atom can be of another element from one member to the next, as the one that binds comes first. Outside metals each face has its own zero, its vacuum level, so a change of binding energy between faces includes that of their potentials, and spectra wouldn't show it as it stands. Members can differ in their site and coverage, and their own records have the known errors."], "members": [{"member": "Ga", "note": "1s of C in CH3, bonded to 3 H, and to Ir of the surface; its sort is unchecked against measurements", "r²SCAN": 282.7, "RPBE": 282.8, "PBEsol": 282.82}, {"member": "In", "note": "1s of C in CH3, bonded to 3 H, and to Ir of the surface; its sort is unchecked against measurements", "r²SCAN": 282.8, "RPBE": 282.91, "PBEsol": 282.92}], "agreement": {"margin": 0.1, "all methods": {"on_each_member's_sign": {"agree": 2, "disagree": 0}, "on_each_pair's_order": {"agree": 0, "disagree": 0, "too_close_to_tell": 1}}, "RPBE against r²SCAN": {"on_each_member's_sign": {"agree": 2, "disagree": 0}, "on_each_pair's_order": {"agree": 0, "disagree": 0, "too_close_to_tell": 1}, "mean_difference": 0.105, "mean_absolute_difference_as_percent_of_the_mean_size": 0.0, "mean_absolute_difference_in_changes_between_members_as_percent_of_their_mean_size": 10.0}, "PBEsol against r²SCAN": {"on_each_member's_sign": {"agree": 2, "disagree": 0}, "on_each_pair's_order": {"agree": 0, "disagree": 0, "too_close_to_tell": 1}, "mean_difference": 0.12, "mean_absolute_difference_as_percent_of_the_mean_size": 0.0, "mean_absolute_difference_in_changes_between_members_as_percent_of_their_mean_size": 0.0}}}, {"quantity": "shift from the substrate's own line, of a surface atom that the species has changed, in eV", "methods_and_checks": ["Plane-wave PAW DFT in VASP 6.6.1, as the difference of total energies with and without a core hole, corrected on a surface for the hole's periodic images. Each functional takes the same structure, which r²SCAN+rVV10 in our DFT code relaxed, mostly from a learned potential's proposal. Each element's binding energies are tied to one measured line, so the functionals' agreement on their size shows little, and it's their changes between members that test them. The runs have a frozen core, and on our test molecules r²SCAN's 2p shifts of Al, Si, P and S were on average 6 to 7% larger than all-electron PySCF's, by up to 0.6 eV, and some metals' were off by as large a share or more. A small shift whose initial- and final-state parts nearly cancel can be off by a larger one. A member with unlike atoms of an element gives the sort that its note names. Unless the quantity names an element, that atom can be of another element from one member to the next, as the one that binds comes first. Outside metals each face has its own zero, its vacuum level, so a change of binding energy between faces includes that of their potentials, and spectra wouldn't show it as it stands. Members can differ in their site and coverage, and their own records have the known errors."], "members": [{"member": "Ga", "note": "4f7/2 of surface Ir bonded to 9 Ir, and to C of the species; its sort is unchecked against measurements", "r²SCAN": -0.33, "RPBE": -0.32, "PBEsol": -0.32}, {"member": "In", "note": "4f7/2 of surface Ir bonded to 9 Ir, and to C of the species; its sort is unchecked against measurements", "r²SCAN": -0.32, "RPBE": -0.31, "PBEsol": -0.31}], "agreement": {"margin": 0.1, "all methods": {"on_each_member's_sign": {"agree": 2, "disagree": 0}, "on_each_pair's_order": {"agree": 0, "disagree": 0, "too_close_to_tell": 1}}, "RPBE against r²SCAN": {"on_each_member's_sign": {"agree": 2, "disagree": 0}, "on_each_pair's_order": {"agree": 0, "disagree": 0, "too_close_to_tell": 1}, "mean_difference": 0.01, "mean_absolute_difference_as_percent_of_the_mean_size": 3.1, "mean_absolute_difference_in_changes_between_members_as_percent_of_their_mean_size": null}, "PBEsol against r²SCAN": {"on_each_member's_sign": {"agree": 2, "disagree": 0}, "on_each_pair's_order": {"agree": 0, "disagree": 0, "too_close_to_tell": 1}, "mean_difference": 0.01, "mean_absolute_difference_as_percent_of_the_mean_size": 3.1, "mean_absolute_difference_in_changes_between_members_as_percent_of_their_mean_size": null}}}]}